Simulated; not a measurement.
{"material": "amorphous Si₀.₅Ti₀.₅O₁.₇₁N₀.₁₉ on 4H-SiC", "family": "amorphous insulators on GaN and silicon carbide", "design": {"channel": "4H-SiC", "host": "Ti", "guest": "Si", "share": 0.5, "nitrogen": 0.1}, "what": "one cell of amorphous Si₀.₅Ti₀.₅O₁.₇₁N₀.₁₉", "formula": "Ti19N8O64Si19", "method": "Quenched from the melt with the learned potential PET-MAD, which also gave the vibrations, and relaxed with its cell in r²SCAN (our DFT code). The gap with vibrations is from one snapshot, so its difference from the gap at rest is noisy. A gap is at Γ. It passes over one filled level for every 20 anions, and up to as many empty ones that are spread over fewer than ten atoms. The optical permittivity is from r²SCAN in VASP.", "check_against_measurements": {"summary": "Barriers for holes were compared with 18 photoemission values from three groups, mostly of simple oxides on GaN. A change of insulator within one group's values was 0.63 eV off, against 1.03 eV for predicting no change, but among the metal oxides alone it was hardly better than predicting no change. Barriers for electrons failed the same check (1.6 eV off, no better than no change), and oxynitrides, the interface's own dipole and the other properties are unchecked.", "properties": {"barrier for holes": {"bar": "missed, with an error in a change of 0.63 eV, where 0.5 was allowed and predicting no change gives 1.03", "least_change_taken_as_resolved": "0.65 eV"}}, "failed": {"barrier for electrons": "an error in a change of 1.63 eV, against a bar of 0.50 and 1.60 for predicting no change"}}, "known_limit": "Against 12 measured cases on GaN and SiC, ten of this method's conduction edges were within about 0.8 eV, as often high as low. MgO's was about 3 eV too low, and that of an oxide of Al and Ti 1.5 eV too high. So a change in the barrier for electrons between insulators was no better than predicting none.", "caveats": ["By our own rule, a cell is partly crystallised if its cations' strongest Bragg peak is over half a perfect crystal's. Glassy ones have 0.15 to 0.4 of it, and some lie between.", "The hybrid's gaps of these glasses can miss those of real films by about 2 eV either way. Silica's is 9.9 eV against a measured 8.9 (Afanas'ev and Stesmans, 2000), and MgO's barriers on GaN are 2.3 eV for holes and 0.1 for electrons, against a measured 1.2 and 2.8 (Supardan and colleagues, 2019)."], "quench_ps": 14.1, "partly_crystallised": false, "density_g_cm3": 2.499, "optical_permittivity_zz": 2.996, "gap_ev": {"r2scan": 3.43, "hse06": 4.574, "dielectric_dependent_pbe0": 6.121, "dielectric_dependent_pbe0_with_vibrations": 5.816}, "cations": {"Si": {"anions_around": 4.0, "median_bond_angstrom": 1.628}, "Ti": {"anions_around": 4.579, "median_bond_angstrom": 1.848}}, "largest_force_left_ev_angstrom": 0.074, "structure_from_learned_potential": {"lattice_angstrom": [[11.965, 0.0, 0.0], [0.0, 11.965, 0.0], [0.0, 0.0, 11.965]], "sites_fractional": [["O", 0.5965, 0.1941, 0.3885], ["Si", 0.0854, 0.8683, 0.7058], ["O", 0.4693, 0.0272, 0.8994], ["N", 0.0387, 0.1192, 0.4997], ["Si", 0.663, 0.259, 0.4855], ["O", 0.282, 0.5901, 0.9851], ["Si", 0.0533, 0.4869, 0.4914], ["O", 0.5978, 0.944, 0.5413], ["O", 0.625, 0.1471, 0.7932], ["Ti", 0.3153, 0.9572, 0.3154], ["O", 0.1395, 0.7672, 0.0184], ["Ti", 0.6323, 0.4809, 0.6333], ["O", 0.9923, 0.376, 0.8908], ["Ti", 0.3455, 0.297, 0.8356], ["O", 0.0487, 0.5487, 0.6127], ["O", 0.4828, 0.1052, 0.6218], ["O", 0.2057, 0.9565, 0.4164], ["Ti", 0.7287, 0.5045, 0.12], ["Si", 0.5427, 0.1372, 0.9107], ["O", 0.6528, 0.8625, 0.0497], ["O", 0.4461, 0.8936, 0.372], ["Si", 0.9178, 0.2586, 0.1838], ["Si", 0.8467, 0.9019, 0.651], ["O", 0.5354, 0.7462, 0.5135], ["Ti", 0.7182, 0.001, 0.0548], ["O", 0.1704, 0.5491, 0.7973], ["N", 0.2042, 0.9418, 0.7323], ["O", 0.5035, 0.5125, 0.3461], ["Si", 0.4096, 0.418, 0.3171], ["Ti", 0.8043, 0.5864, 0.8582], ["O", 0.2916, 0.4723, 0.2837], ["O", 0.7532, 0.9843, 0.707], ["O", 0.9803, 0.9606, 0.3126], ["O", 0.5316, 0.7107, 0.9404], ["O", 0.2533, 0.906, 0.1884], ["Ti", 0.9112, 0.0463, 0.8321], ["O", 0.6434, 0.3817, 0.0884], ["Ti", 0.1294, 0.2214, 0.556], ["O", 0.8829, 0.9318, 0.5256], ["Ti", 0.4536, 0.2134, 0.3339], ["O", 0.9414, 0.5955, 0.7976], ["Ti", 0.7464, 0.2534, 0.7781], ["Ti", 0.1596, 0.9077, 0.07], ["N", 0.3681, 0.3014, 0.6649], ["O", 0.7907, 0.4812, 0.2596], ["O", 0.0533, 0.5397, 0.0398], ["N", 0.467, 0.5053, 0.5895], ["Ti", 0.3191, 0.9841, 0.8536], ["Ti", 0.0172, 0.9758, 0.4593], ["O", 0.335, 0.6404, 0.4162], ["O", 0.8736, 0.179, 0.7607], ["O", 0.5751, 0.3322, 0.5642], ["O", 0.4707, 0.2525, 0.9098], ["Si", 0.3659, 0.1615, 0.6546], ["O", 0.3775, 0.6466, 0.7897], ["O", 0.0926, 0.7364, 0.7326], ["O", 0.4503, 0.323, 0.228], ["O", 0.6729, 0.5899, 0.744], ["O", 0.1276, 0.5642, 0.4085], ["O", 0.7358, 0.3856, 0.705], ["N", 0.957, 0.9185, 0.7428], ["O", 0.2682, 0.1194, 0.5672], ["O", 0.7468, 0.29, 0.9231], ["Si", 0.8451, 0.4094, 0.3625], ["O", 0.1062, 0.3634, 0.4974], ["O", 0.5506, 0.7795, 0.7353], ["Si", 0.4883, 0.8754, 0.4987], ["Ti", 0.6303, 0.0574, 0.6413], ["Si", 0.4363, 0.368, 0.5629], ["N", 0.3953, 0.3282, 0.4318], ["O", 0.0968, 0.8757, 0.5668], ["O", 0.7118, 0.17, 0.5763], ["O", 0.0975, 0.2443, 0.7023], ["O", 0.7843, 0.7786, 0.6467], ["O", 0.2026, 0.6547, 0.2228], ["Si", 0.6476, 0.7355, 0.0048], ["Ti", 0.0742, 0.2517, 0.8496], ["Si", 0.2375, 0.5875, 0.3347], ["Ti", 0.1684, 0.6318, 0.0739], ["O", 0.7538, 0.7139, 0.9183], ["O", 0.9842, 0.1428, 0.1855], ["O", 0.6625, 0.5859, 0.5336], ["O", 0.6606, 0.6396, 0.1017], ["N", 0.8321, 0.5047, 0.9947], ["O", 0.7493, 0.3522, 0.4421], ["O", 0.0275, 0.1119, 0.8988], ["O", 0.0181, 0.9489, 0.0986], ["O", 0.926, 0.4831, 0.4411], ["Si", 0.064, 0.6053, 0.7341], ["Si", 0.2947, 0.5606, 0.8531], ["Si", 0.9644, 0.4431, 0.0051], ["Ti", 0.6506, 0.7151, 0.6413], ["O", 0.8128, 0.9999, 0.1722], ["O", 0.3608, 0.4444, 0.8465], ["O", 0.3248, 0.131, 0.7798], ["O", 0.9143, 0.3063, 0.3097], ["N", 0.6257, 0.1375, 0.0293], ["O", 0.3609, 0.1011, 0.2994], ["Si", 0.4584, 0.7467, 0.8316], ["Si", 0.6959, 0.2617, 0.0472], ["O", 0.7928, 0.235, 0.1379], ["O", 0.3791, 0.8932, 0.5776], ["Si", 0.9469, 0.0122, 0.1941], ["O", 0.9739, 0.3514, 0.1049], ["Ti", 0.2417, 0.957, 0.5799], ["Ti", 0.4763, 0.6031, 0.4681], ["O", 0.8118, 0.0094, 0.9411], ["O", 0.3722, 0.8436, 0.8606], ["O", 0.2287, 0.9975, 0.9706], ["O", 0.2103, 0.2803, 0.9057]]}, "structure_after_r2scan": {"lattice_angstrom": [[11.728, -0.081, -0.202], [-0.081, 12.257, 0.003], [-0.202, 0.003, 11.925]], "sites_fractional": [["O", 0.5881, 0.1983, 0.3901], ["Si", 0.0847, 0.8659, 0.7023], ["O", 0.4819, 0.0216, 0.8858], ["N", 0.0348, 0.1143, 0.5024], ["Si", 0.6588, 0.2633, 0.4874], ["O", 0.2888, 0.5942, 0.9936], ["Si", 0.0539, 0.4845, 0.4951], ["O", 0.5968, 0.9483, 0.5422], ["O", 0.6295, 0.1511, 0.7874], ["Ti", 0.3129, 0.9591, 0.315], ["O", 0.1356, 0.7691, 0.0163], ["Ti", 0.6332, 0.4821, 0.6353], ["O", 0.9932, 0.3677, 0.8978], ["Ti", 0.342, 0.2943, 0.8368], ["O", 0.0521, 0.5477, 0.6146], ["O", 0.4827, 0.1134, 0.6148], ["O", 0.2025, 0.9576, 0.4141], ["Ti", 0.7272, 0.4974, 0.1168], ["Si", 0.5476, 0.1354, 0.9022], ["O", 0.6615, 0.8558, 0.0571], ["O", 0.4433, 0.8926, 0.3719], ["Si", 0.9246, 0.2637, 0.1888], ["Si", 0.8424, 0.9046, 0.647], ["O", 0.533, 0.7486, 0.5178], ["Ti", 0.7176, 0.9976, 0.0483], ["O", 0.1682, 0.554, 0.8059], ["N", 0.2052, 0.9411, 0.729], ["O", 0.5031, 0.5107, 0.3494], ["Si", 0.4045, 0.4197, 0.3173], ["Ti", 0.8061, 0.5874, 0.8623], ["O", 0.2868, 0.4763, 0.2799], ["O", 0.7572, 0.9918, 0.7045], ["O", 0.9806, 0.9651, 0.3069], ["O", 0.5337, 0.7101, 0.9468], ["O", 0.2563, 0.9028, 0.1854], ["Ti", 0.9088, 0.0429, 0.8274], ["O", 0.6405, 0.3758, 0.0812], ["Ti", 0.125, 0.2208, 0.5569], ["O", 0.8729, 0.9328, 0.52], ["Ti", 0.4431, 0.2185, 0.3327], ["O", 0.9413, 0.5947, 0.7971], ["Ti", 0.7519, 0.257, 0.7748], ["Ti", 0.1626, 0.9081, 0.0634], ["N", 0.3641, 0.301, 0.6658], ["O", 0.7904, 0.4744, 0.2571], ["O", 0.0575, 0.5397, 0.0358], ["N", 0.4662, 0.5029, 0.5892], ["Ti", 0.3241, 0.9796, 0.8493], ["Ti", 0.0094, 0.9757, 0.4569], ["O", 0.336, 0.6392, 0.4169], ["O", 0.8808, 0.1825, 0.7647], ["O", 0.5724, 0.3331, 0.5667], ["O", 0.4727, 0.2465, 0.9055], ["Si", 0.3651, 0.1642, 0.6538], ["O", 0.3797, 0.6398, 0.7963], ["O", 0.0909, 0.7365, 0.7266], ["O", 0.4412, 0.326, 0.2282], ["O", 0.6739, 0.5881, 0.7481], ["O", 0.1274, 0.558, 0.41], ["O", 0.7406, 0.3883, 0.703], ["N", 0.9575, 0.9186, 0.7388], ["O", 0.2639, 0.1213, 0.5648], ["O", 0.7501, 0.2897, 0.9204], ["Si", 0.8434, 0.4063, 0.3635], ["O", 0.1038, 0.3626, 0.5037], ["O", 0.5485, 0.7756, 0.7405], ["Si", 0.4868, 0.8749, 0.5005], ["Ti", 0.6306, 0.0634, 0.6372], ["Si", 0.4315, 0.3681, 0.5638], ["N", 0.3876, 0.3312, 0.4305], ["O", 0.0932, 0.8776, 0.5629], ["O", 0.7144, 0.1764, 0.5764], ["O", 0.0983, 0.2392, 0.7035], ["O", 0.7789, 0.7839, 0.6484], ["O", 0.1959, 0.6573, 0.2256], ["Si", 0.655, 0.732, 0.0114], ["Ti", 0.067, 0.2433, 0.8499], ["Si", 0.2346, 0.5868, 0.3346], ["Ti", 0.1691, 0.6369, 0.0736], ["O", 0.7599, 0.7117, 0.924], ["O", 0.9932, 0.1511, 0.1893], ["O", 0.6578, 0.5899, 0.5372], ["O", 0.6668, 0.6336, 0.1039], ["N", 0.8333, 0.5003, 0.995], ["O", 0.7439, 0.3546, 0.4409], ["O", 0.0297, 0.1033, 0.8985], ["O", 0.0251, 0.9621, 0.0942], ["O", 0.9229, 0.4816, 0.445], ["Si", 0.064, 0.6077, 0.7345], ["Si", 0.2963, 0.5577, 0.8626], ["Si", 0.9681, 0.4398, 0.0079], ["Ti", 0.6463, 0.7138, 0.6473], ["O", 0.8172, 0.013, 0.1632], ["O", 0.3527, 0.4393, 0.8564], ["O", 0.3276, 0.1275, 0.7769], ["O", 0.9158, 0.3058, 0.3164], ["N", 0.6309, 0.1359, 0.0237], ["O", 0.3551, 0.1013, 0.2988], ["Si", 0.4572, 0.7435, 0.8372], ["Si", 0.6981, 0.2604, 0.0432], ["O", 0.7981, 0.2411, 0.1369], ["O", 0.3791, 0.8983, 0.5787], ["Si", 0.9543, 0.0229, 0.1891], ["O", 0.9823, 0.3584, 0.1154], ["Ti", 0.2394, 0.9619, 0.5766], ["Ti", 0.4803, 0.6017, 0.4695], ["O", 0.8089, 0.0019, 0.9333], ["O", 0.3711, 0.8391, 0.8623], ["O", 0.2402, 0.9954, 0.9688], ["O", 0.209, 0.2662, 0.907]]}, "run_times": ["r²SCAN and HSE06 on the channel's crystal in our DFT code (8 atoms): 8 s on 16 vCPUs (Intel Xeon).", "melt, quench and vibrations of the glass with PET-MAD, 6 runs (110 atoms): 1,489 to 2,947 s each on 4 vCPUs (AMD EPYC).", "r²SCAN relaxation of the glass in our DFT code, 6 runs (110 atoms): 223 to 643 s each on 16 vCPUs (Intel Xeon).", "levels of the glass in our DFT code, once with HSE06 and twice with dielectric-dependent PBE0, 6 runs (110 atoms): 568 to 1,059 s each on 16 vCPUs (Intel Xeon).", "melt and quench of the insulator on the channel with PET-MAD, 10 runs (284 atoms): 925 to 2,142 s each on 16 vCPUs (AMD EPYC, Intel Xeon).", "r²SCAN relaxation of the stack in our DFT code, 10 runs (380 atoms): 222 to 560 s each on 16 vCPUs (Intel Xeon)."]}